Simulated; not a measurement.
{"formula": "Pd2IrSe6", "space_group": "C2/m", "property": "Mössbauer parameters", "of": {"nucleus": "193Ir"}, "method": {"name": "r²SCAN+rVV10", "program": "dft", "known_error": "These runs use's own PAW data, which differ from the ground state's."}, "notes": ["Spin–orbit coupling is left out, which can move the gradients at and beside Ir. In our tests it moved some heavy elements' by next to nothing, and Bi's in Bi₂Se₃ by over half."], "caution": "The crystal's structure or ground state is in some doubt; see the notes after the results.", "values": {"sites": {"Ir": {"isomer_shift_mm_per_s": -0.5, "quadrupole_splitting_mm_per_s": 1.86, "Vzz_1e21_V_per_m2": 12.0, "asymmetry": 0.22, "Vzz_axis": "at 60° to its shortest bond (to Se)"}}}, "structure": {"cell": {"a": 11.861, "b": 3.722, "c": 8.152, "beta": 94.54}, "sites": [["Pd", "4i", 0.3321, 0, 0.6686], ["Ir", "2a", 0, 0, 0], ["Se", "4i", 0.1961, 0, 0.1297], ["Se", "4i", 0.1347, 0, 0.5281], ["Se", "4i", 0.5298, 0, 0.8061]], "relaxed_in": "r²SCAN+rVV10", "starting_structure": "a calculated one from the Alexandria database"}, "ground_state": {"method": "r²SCAN+rVV10", "program": "dft", "energy_above_hull_meV_per_atom": 11, "magnetic_order": "none"}, "notes_on_the_results": {"notes": ["The parameters are for atoms at rest. Velocities are for the γ ray of 73 keV. The splitting has the sign of eQVzz, for the ground level's tabulated quadrupole moment Q of +751 mb (Stone, IAEA, INDC(NDS)-0833, 2021).", "By Löwdin's projections in the DFT code, Ir's d orbitals hold 7.90 electrons, and dxy + dx²−y² − (dxz + dyz)/2 − dz² is +0.01, with z along the axis of Vzz. These counts move charge from anions to cations, so they compare only between sites with like neighbours, and to about 0.03 electron. A positive imbalance makes Vzz more positive, but uneven p orbitals, which aren't counted, often outweigh it.", "The isomer shift is against Ir metal, from the density at the nucleus by a straight line that is fitted to the measured shifts of 7 sites. So few sites make the known error itself unsure, and five of them are complex ions, which we calculated in salts of our own choice.", "The remaining notes are on the crystal's structure and ground state.", "The crystal's relaxation moved far from the starting structure."]}, "run_times": {"this_property": ["r²SCAN+rVV10 single point with electric field gradients (9 atoms, 2,400 k-points): 83 s on 16 vCPUs (Intel Xeon).", "r²SCAN+rVV10 single point with electric field gradients on a coarser k-mesh as a check (9 atoms, 1,152 k-points): 2.2 min on 4 vCPUs (Intel Xeon).", "r²SCAN+rVV10 single point (9 atoms, 540 k-points): 17 s on 16 vCPUs (AMD EPYC).", "Together these used 35 vCPU-minutes."]}}